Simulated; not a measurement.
{"series": "Cu adatoms at steps of Ru", "what_changes": "the step", "about": "These values are gathered from the members' own records, and the series may have further members that aren't given here. A pair of members is compared in the methods that have both. The methods disagree on it if two put it in opposite orders, each by more than any stated margin, and it's otherwise too close to tell if one is within that margin. Signs are counted likewise. A percentage is null where the mean size is within the margin. Agreement between methods doesn't show that they're right.", "quantities": [{"quantity": "barrier for hopping along the step's foot, in eV", "methods_and_checks": ["Plane-wave PAW in the DFT code. Sites and paths were searched on a learned potential that was corrected to each member's first method, and were converged in every semilocal one, while any hybrid's values are single points. The steps lie only four to six rows apart, and wider terraces weren't tried. That, the slab's thinness and its k-mesh can each move a small value by a large part of itself. A barrier for hopping is the highest saddle on the lowest route that was found from the adatom's lowest site to a copy of it, less that site's energy. Against 5 measured barriers along steps, r²SCAN+rVV10's median error is 35% (0.27 eV), and against 10 measured Ehrlich–Schwoebel barriers it is 0.15 eV (120% of their mean size), with 0.68 eV the worst. PBEsol's are 39% and 136%, and RPBE's 30% and 98%. Always guessing the median measured value would err by 18% and 0.05 eV (44%), so both miss our marks. It was noticed afterwards that one measured descent probably counts from a trap at the step's brink. Counted so, r²SCAN+rVV10's median error falls to 0.10 eV (85%), which still misses. Real steps have kinks, at which descent can be easier."], "members": [{"member": "a B step (with a triangular microfacet) of Ru(0001)", "note": "Its own record lists a doubt.", "PBEsol": 0.502, "r²SCAN+rVV10": 0.481, "RPBE": 0.424}, {"member": "an A step (with a square microfacet) of Ru(0001)", "note": "Its own record lists a doubt.", "PBEsol": 0.55, "r²SCAN+rVV10": 0.538, "RPBE": 0.442}], "agreement": {"margin": 0.02, "all methods": {"on_each_member's_sign": {"agree": 2, "disagree": 0}, "on_each_pair's_order": {"agree": 0, "disagree": 0, "too_close_to_tell": 1}}, "r²SCAN+rVV10 against PBEsol": {"on_each_member's_sign": {"agree": 2, "disagree": 0}, "on_each_pair's_order": {"agree": 1, "disagree": 0}, "mean_difference": -0.0165, "mean_absolute_difference_as_percent_of_the_mean_size": 3.1, "mean_absolute_difference_in_changes_between_members_as_percent_of_their_mean_size": 18.8}, "RPBE against PBEsol": {"on_each_member's_sign": {"agree": 2, "disagree": 0}, "on_each_pair's_order": {"agree": 0, "disagree": 0, "too_close_to_tell": 1}, "mean_difference": -0.093, "mean_absolute_difference_as_percent_of_the_mean_size": 17.7, "mean_absolute_difference_in_changes_between_members_as_percent_of_their_mean_size": 62.5}}}, {"quantity": "Ehrlich–Schwoebel barrier, by a hop, in eV", "methods_and_checks": ["Plane-wave PAW in the DFT code. Sites and paths were searched on a learned potential that was corrected to each member's first method, and were converged in every semilocal one, while any hybrid's values are single points. The steps lie only four to six rows apart, and wider terraces weren't tried. That, the slab's thinness and its k-mesh can each move a small value by a large part of itself. An Ehrlich–Schwoebel barrier is the descent's saddle less that of the terrace's hop. Against 5 measured barriers along steps, r²SCAN+rVV10's median error is 35% (0.27 eV), and against 10 measured Ehrlich–Schwoebel barriers it is 0.15 eV (120% of their mean size), with 0.68 eV the worst. PBEsol's are 39% and 136%, and RPBE's 30% and 98%. Always guessing the median measured value would err by 18% and 0.05 eV (44%), so both miss our marks. It was noticed afterwards that one measured descent probably counts from a trap at the step's brink. Counted so, r²SCAN+rVV10's median error falls to 0.10 eV (85%), which still misses. Real steps have kinks, at which descent can be easier."], "members": [{"member": "a B step (with a triangular microfacet) of Ru(0001)", "note": "Its own record lists a doubt.", "PBEsol": 0.531, "r²SCAN+rVV10": 0.552, "RPBE": 0.427}, {"member": "an A step (with a square microfacet) of Ru(0001)", "note": "Its own record lists a doubt.", "PBEsol": 0.385, "r²SCAN+rVV10": 0.422, "RPBE": 0.272}], "agreement": {"margin": 0.02, "all methods": {"on_each_member's_sign": {"agree": 2, "disagree": 0}, "on_each_pair's_order": {"agree": 1, "disagree": 0}}, "r²SCAN+rVV10 against PBEsol": {"on_each_member's_sign": {"agree": 2, "disagree": 0}, "on_each_pair's_order": {"agree": 1, "disagree": 0}, "mean_difference": 0.029, "mean_absolute_difference_as_percent_of_the_mean_size": 6.3, "mean_absolute_difference_in_changes_between_members_as_percent_of_their_mean_size": 11.0}, "RPBE against PBEsol": {"on_each_member's_sign": {"agree": 2, "disagree": 0}, "on_each_pair's_order": {"agree": 1, "disagree": 0}, "mean_difference": -0.109, "mean_absolute_difference_as_percent_of_the_mean_size": 23.7, "mean_absolute_difference_in_changes_between_members_as_percent_of_their_mean_size": 6.2}}}, {"quantity": "energy at the step's foot, from the terrace, in eV", "methods_and_checks": ["Plane-wave PAW in the DFT code. Sites and paths were searched on a learned potential that was corrected to each member's first method, and were converged in every semilocal one, while any hybrid's values are single points. The steps lie only four to six rows apart, and wider terraces weren't tried. That, the slab's thinness and its k-mesh can each move a small value by a large part of itself. It is negative where the step's foot binds the adatom more strongly than the terrace does. It wasn't checked against measurements."], "members": [{"member": "a B step (with a triangular microfacet) of Ru(0001)", "note": "Its own record lists a doubt.", "PBEsol": -0.572, "r²SCAN+rVV10": -0.551, "RPBE": -0.408}, {"member": "an A step (with a square microfacet) of Ru(0001)", "note": "Its own record lists a doubt.", "PBEsol": -0.871, "r²SCAN+rVV10": -0.86, "RPBE": -0.695}], "agreement": {"margin": 0.02, "all methods": {"on_each_member's_sign": {"agree": 2, "disagree": 0}, "on_each_pair's_order": {"agree": 1, "disagree": 0}}, "r²SCAN+rVV10 against PBEsol": {"on_each_member's_sign": {"agree": 2, "disagree": 0}, "on_each_pair's_order": {"agree": 1, "disagree": 0}, "mean_difference": 0.016, "mean_absolute_difference_as_percent_of_the_mean_size": 2.2, "mean_absolute_difference_in_changes_between_members_as_percent_of_their_mean_size": 3.3}, "RPBE against PBEsol": {"on_each_member's_sign": {"agree": 2, "disagree": 0}, "on_each_pair's_order": {"agree": 1, "disagree": 0}, "mean_difference": 0.17, "mean_absolute_difference_as_percent_of_the_mean_size": 23.6, "mean_absolute_difference_in_changes_between_members_as_percent_of_their_mean_size": 4.0}}}, {"quantity": "adsorption energy at the step's foot, in eV", "methods_and_checks": ["Plane-wave PAW in the DFT code. Sites and paths were searched on a learned potential that was corrected to each member's first method, and were converged in every semilocal one, while any hybrid's values are single points. The steps lie only four to six rows apart, and wider terraces weren't tried. That, the slab's thinness and its k-mesh can each move a small value by a large part of itself. An adsorption energy is from the clean slab and the free atom, and is negative where the atom binds. Against 26 measured adsorption energies of metal atoms, nearly all on metals, r²SCAN+rVV10's median error is 26% (0.53 eV; always guessing the measured median gives 15%), and it binds too strongly in 21. That misses our mark of 10%."], "members": [{"member": "a B step (with a triangular microfacet) of Ru(0001)", "note": "Its own record lists a doubt.", "PBEsol": -4.158, "r²SCAN+rVV10": -4.159, "RPBE": -3.166}, {"member": "an A step (with a square microfacet) of Ru(0001)", "note": "Its own record lists a doubt.", "PBEsol": -4.394, "r²SCAN+rVV10": -4.418, "RPBE": -3.392}], "agreement": {"margin": 0.02, "all methods": {"on_each_member's_sign": {"agree": 2, "disagree": 0}, "on_each_pair's_order": {"agree": 1, "disagree": 0}}, "r²SCAN+rVV10 against PBEsol": {"on_each_member's_sign": {"agree": 2, "disagree": 0}, "on_each_pair's_order": {"agree": 1, "disagree": 0}, "mean_difference": -0.0125, "mean_absolute_difference_as_percent_of_the_mean_size": 0.3, "mean_absolute_difference_in_changes_between_members_as_percent_of_their_mean_size": 9.7}, "RPBE against PBEsol": {"on_each_member's_sign": {"agree": 2, "disagree": 0}, "on_each_pair's_order": {"agree": 1, "disagree": 0}, "mean_difference": 0.997, "mean_absolute_difference_as_percent_of_the_mean_size": 23.3, "mean_absolute_difference_in_changes_between_members_as_percent_of_their_mean_size": 4.2}}}]}